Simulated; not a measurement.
{"formula": "NiAuF", "space_group": "Cmc2_1", "property": "band gap", "method": {"name": "HSE06, without phonons or spin–orbit coupling", "program": "dft", "known_error": "In our tests HSE06 left no gap in two magnets that are measured to have one of about 1 eV or more."}, "notes": ["The calculation keeps the crystal's symmetry, so it could miss a gap that needs orbitals or charges to order, or atoms to pair.", "The remaining notes are on the crystal's structure and ground state.", "Without a U, r²SCAN can turn an insulating oxide or halide with moments into a metal.", "r²SCAN can give a metal moments that are too large, or that the real one lacks, and can choose the wrong order."], "structure": {"cell": {"a": 2.806, "b": 12.073, "c": 5.212}, "sites": [["Ni", "4a", 0, 0.1529, 0], ["Au", "4a", 0, 0.4777, 0.2005], ["F", "4a", 0, 0.2644, 0.7041]], "relaxed_in": "r²SCAN", "starting_structure": "a calculated one from the Alexandria database"}, "values": {"band_gap_eV": 0.0}, "ground_state": {"method": "r²SCAN", "program": "dft", "energy_above_hull_meV_per_atom": 277, "band_gap_eV": 0.0, "band_gap_with_spin_orbit_eV": 0.0, "magnetic_order": "antiferromagnetic"}, "run_times": {"this_property": ["HSE06 single point with band energies, 2 runs (6 atoms, 225 k-points, bands at 9 k-points, spin-polarised): 59 to 89 s each on 16 vCPUs (AMD EPYC).", "PBEsol+U single point (6 atoms, 36 k-points, spin-polarised): 12 s on 4 vCPUs (AMD EPYC).", "PBEsol+U search for the lowest filling of the orbitals (6 atoms, 36 k-points, spin-polarised, light settings): 49 s on 4 vCPUs (AMD EPYC).", "PBEsol+U single point (6 atoms, 36 k-points, spin-polarised): 8 s on 4 vCPUs (AMD EPYC).", "Together these used 44 vCPU-minutes."]}}